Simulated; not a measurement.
{"material": "amorphous SiO₂/largely crystalline HfO₂ with an oxide layer of 75% La and 25% Li", "family": "dipole layers between amorphous silica and largely crystalline hafnia", "design": {"dopant": "La", "codopant": "Li", "share": 25}, "added_cations_1e14_per_cm2": {"La": 5.44, "Li": 1.81}, "method": "Learned potentials made this structure. NEP89 quenched the two films, and PET-MAD relaxed them, and then, with every mass set to 25 u, melted the middle of the stack at 5000 K, held it at 3200 K for 4.5 ps, cooled it to 1400 K in 9 ps and then to 100 K, and relaxed it. r²SCAN at 500 eV (PAW, Γ point, dipole correction) then relaxed it for up to 12 steps, towards 0.12 eV/Å. Atoms tagged 0 stayed where the potentials put them, and those tagged 2 moved as one body. The undoped stacks' and crystalline oxides' values were calculated beforehand in the DFT code, with the same PAW files. A threshold shift is the vacuum step of a blank, which is the same stack with a layer of HfO₂, less this stack's.", "check_against_measurements": "This method missed its check: for six elements, differences between mean shifts were 0.32 V off, where 0.25 was allowed and predicting no change gives 0.44. That supports a large change's direction, and not its size. The other quantities are unchecked. No measured shift was compared for Li.", "limits": "There is no silicon channel, gate metal or fixed charge, and the layer was put at the interface by hand. The potentials have no explicit long-range electrostatics. PET-MAD's energies favour large dipoles more than r²SCAN's do, so it probably exaggerates differences between layers. The slab's free faces can set its gap. The melt's height is fixed by an assumed volume for each oxide, which the added thickness mostly repeats.", "note": "This is one small glass. Its step scatters from glass to glass by 0.6 to 1.2 V, depending on the layer, so only the mean of many is a prediction. A state's shares are as the DFT code divides it among the atoms, and another division would give other shares.", "zero_of_the_shifts": "The blank only adds HfO₂ to HfO₂, which should shift nothing, yet its vacuum step lies 0.26 ± 0.05 V from that of the stack with no layer, for an unknown cause. So the zero of these shifts is unsure by about that much, and those from the blank were mostly more negative than the measured ones.", "threshold_shift_of_all_cells_V": {"mean": -0.738, "standard_error": 0.068, "cells": 127, "mean_from_the_stack_with_no_layer": -0.471}, "r2SCAN": {"vacuum_step_hafnia_less_silica_eV": -0.786, "slab_gap_eV": 4.435, "highest_filled_state_shares": {"Si": 0.01, "O": 0.95, "Hf": 0.01, "La": 0.03, "Li": 0.0}, "lowest_empty_state_shares": {"Si": 0.01, "O": 0.4, "Hf": 0.58, "La": 0.01, "Li": 0.0}, "threshold_shift_V": -1.066, "largest_force_left_eV_per_angstrom": 0.113, "dopants": {"La": {"effective_coordination_number": 4.97, "oxygen_bond_angstrom": 2.394, "share_of_its_oxygens_on_Si": 0.63, "share_of_its_oxygens_on_Hf": 0.48}, "Li": {"effective_coordination_number": 3.14, "oxygen_bond_angstrom": 1.994, "share_of_its_oxygens_on_Si": 1.0, "share_of_its_oxygens_on_Hf": 0.0}}, "Si_O_Si_bridges": 38, "oxygens_on_one_Si": 21, "O_O_bonds": 0}, "structure_from_the_learned_potentials": {"cell_angstrom": [10.5, 10.5, 29.0], "elements": "Si Si Si O O O O O Si O O O O O O O O O Si O Si O O O Si O O O O O Si O Si O O Si Si O Si Si Si O O O Si O O O Si O O Si O Si Si O O O O O O O O Si O O O Si Si O Si Si Hf O O Hf Hf O Hf O O O O O O Hf O Hf O Hf Hf O O Hf Hf O O O O Hf O O Hf O O O O Hf Hf Hf O Hf O O O O O Hf O O O O O Hf O Hf Hf O Hf O O O Hf O Hf O O O O O Hf O O O La La La O O O O Li O La O La O O O La Li O", "tags": "101000110010010110110100101010110101100011110110011011010001100101011000122122212221121222221212122211121121112211112121112121221111222221211121111111111111111111", "positions_angstrom": [[1.216, 10.199, 11.348], [5.356, 6.507, 5.848], [5.517, 1.597, 9.153], [4.18, 5.397, 5.687], [1.628, 4.806, 5.616], [1.114, 8.47, 7.782], [4.672, 2.466, 10.251], [2.285, 3.11, 13.87], [8.049, 5.33, 6.06], [6.78, 2.412, 8.513], [6.72, 7.831, 16.299], [6.089, 2.103, 5.996], [2.906, 4.525, 7.911], [6.77, 2.825, 16.057], [0.042, 10.028, 5.983], [9.456, 1.961, 10.283], [5.589, 9.41, 12.084], [6.75, 5.894, 5.255], [2.94, 5.57, 9.136], [2.714, 9.94, 11.87], [1.043, 8.726, 6.19], [5.431, 8.117, 9.794], [2.514, 9.02, 5.631], [9.442, 9.755, 8.316], [0.329, 1.908, 9.489], [4.476, 9.098, 7.534], [0.72, 5.905, 14.835], [7.927, 3.803, 6.568], [0.122, 10.458, 12.494], [8.487, 1.21, 6.765], [0.408, 4.611, 10.334], [0.175, 4.387, 11.867], [0.017, 8.71, 8.94], [9.823, 0.935, 20.135], [3.513, 2.834, 5.974], [6.555, 1.836, 18.692], [8.227, 8.627, 16.136], [0.571, 7.324, 5.53], [4.574, 1.642, 6.347], [4.758, 7.742, 8.368], [3.448, 4.169, 13.786], [5.902, 0.218, 9.815], [1.445, 1.057, 10.41], [7.678, 1.409, 13.648], [0.358, 5.767, 5.968], [1.027, 3.373, 9.483], [0.746, 9.041, 10.321], [5.62, 6.753, 7.431], [9.351, 6.058, 8.494], [3.027, 5.757, 13.734], [9.375, 4.918, 9.652], [4.083, 9.208, 5.953], [4.183, 5.131, 10.127], [2.126, 6.632, 14.86], [9.804, 0.37, 7.187], [9.624, 7.416, 9.266], [4.896, 7.964, 5.229], [0.142, 5.61, 7.589], [4.504, 1.344, 7.952], [7.809, 9.157, 10.8], [2.219, 8.146, 14.238], [0.369, 1.413, 7.892], [4.37, 0.25, 5.53], [4.987, 3.954, 10.921], [9.456, 5.36, 5.233], [8.155, 8.76, 17.978], [3.315, 7.041, 8.535], [6.697, 7.018, 14.821], [6.248, 9.33, 10.615], [8.207, 6.273, 7.38], [3.06, 4.377, 6.288], [7.349, 2.369, 6.977], [3.133, 7.231, 18.223], [9.901, 5.102, 23.715], [6.404, 7.909, 23.77], [6.429, 7.448, 18.413], [1.154, 9.06, 23.339], [9.903, 10.352, 23.716], [8.151, 3.81, 23.344], [4.685, 8.561, 18.141], [1.153, 7.591, 21.949], [1.151, 5.066, 21.757], [2.901, 5.103, 23.71], [4.646, 4.082, 14.884], [9.942, 8.923, 19.809], [2.903, 1.227, 22.24], [2.972, 0.874, 19.89], [8.155, 9.06, 23.344], [6.399, 2.66, 23.771], [6.402, 1.224, 22.246], [1.152, 3.811, 23.338], [8.15, 2.339, 21.957], [7.962, 1.12, 18.136], [2.903, 6.477, 22.241], [8.016, 4.909, 19.661], [4.661, 10.316, 21.758], [6.47, 9.022, 19.866], [2.903, 7.913, 23.766], [4.658, 5.067, 21.759], [4.653, 3.81, 23.341], [2.638, 6.069, 19.794], [9.837, 6.225, 20.115], [1.287, 9.864, 19.669], [8.153, 7.59, 21.954], [1.501, 3.113, 18.708], [6.607, 6.307, 20.101], [8.152, 5.063, 21.76], [8.468, 1.685, 15.598], [9.959, 7.462, 18.354], [3.04, 1.801, 17.958], [4.655, 7.591, 21.952], [9.9, 1.224, 22.243], [2.999, 8.816, 19.915], [9.669, 3.702, 19.723], [5.122, 6.037, 17.732], [9.5, 2.969, 16.909], [8.152, 10.314, 21.761], [8.227, 10.089, 19.663], [6.402, 5.101, 23.718], [3.957, 3.448, 17.501], [5.123, 1.114, 18.254], [5.476, 7.19, 13.851], [1.151, 10.316, 21.756], [10.2, 2.166, 18.536], [9.906, 7.912, 23.767], [4.657, 9.978, 19.67], [4.656, 9.06, 23.341], [1.15, 2.339, 21.949], [0.99, 4.89, 19.6], [8.106, 10.142, 15.654], [6.703, 3.468, 18.74], [8.19, 6.09, 18.024], [6.404, 6.474, 22.244], [4.653, 2.341, 21.951], [9.902, 6.475, 22.242], [6.403, 10.35, 23.72], [2.904, 10.353, 23.709], [0.516, 5.781, 17.888], [2.9, 2.663, 23.765], [6.581, 1.098, 20.168], [5.487, 4.276, 16.718], [8.99, 3.459, 14.361], [9.903, 2.662, 23.768], [1.334, 8.392, 18.084], [0.221, 2.465, 13.105], [1.275, 9.911, 15.77], [8.29, 9.832, 12.908], [2.806, 6.713, 16.335], [8.07, 7.858, 14.412], [4.341, 3.87, 12.411], [2.955, 0.676, 16.399], [8.144, 3.337, 10.125], [6.564, 4.046, 11.129], [9.487, 5.152, 15.89], [0.955, 0.588, 18.074], [6.779, 3.563, 13.578], [10.345, 1.045, 15.079], [7.013, 5.471, 15.215], [1.582, 5.745, 10.011], [3.832, 7.948, 12.481], [3.425, 1.015, 11.053], [9.73, 7.97, 16.327]]}, "structure_after_r2SCAN": {"cell_angstrom": [10.5, 10.5, 29.0], "elements": "Si Si Si O O O O O Si O O O O O O O O O Si O Si O O O Si O O O O O Si O Si O O Si Si O Si Si Si O O O Si O O O Si O O Si O Si Si O O O O O O O O Si O O O Si Si O Si Si Hf O O Hf Hf O Hf O O O O O O Hf O Hf O Hf Hf O O Hf Hf O O O O Hf O O Hf O O O O Hf Hf Hf O Hf O O O O O Hf O O O O O Hf O Hf Hf O Hf O O O Hf O Hf O O O O O Hf O O O La La La O O O O Li O La O La O O O La Li O", "tags": "101000110010010110110100101010110101100011110110011011010001100101011000122122212221121222221212122211121121112211112121112121221111222221211121111111111111111111", "positions_angstrom": [[1.183, 10.197, 11.345], [5.356, 6.507, 5.848], [5.526, 1.578, 9.15], [4.18, 5.397, 5.687], [1.628, 4.806, 5.616], [1.114, 8.47, 7.782], [4.674, 2.434, 10.255], [2.266, 3.052, 13.849], [8.049, 5.33, 6.06], [6.78, 2.412, 8.513], [6.711, 7.712, 16.331], [6.089, 2.103, 5.996], [2.906, 4.525, 7.911], [6.75, 2.715, 16.054], [0.042, 10.028, 5.983], [9.405, 1.986, 10.218], [5.609, 9.432, 12.07], [6.75, 5.894, 5.255], [2.944, 5.567, 9.139], [2.679, 9.977, 11.893], [1.043, 8.726, 6.19], [5.429, 8.109, 9.795], [2.514, 9.02, 5.631], [9.442, 9.755, 8.316], [0.3, 1.923, 9.476], [4.476, 9.098, 7.534], [0.701, 5.831, 14.822], [7.927, 3.803, 6.568], [0.06, 10.421, 12.467], [8.487, 1.21, 6.765], [0.406, 4.606, 10.333], [0.174, 4.35, 11.86], [0.017, 8.71, 8.94], [9.839, 0.759, 20.135], [3.513, 2.834, 5.974], [6.549, 1.68, 18.71], [8.228, 8.492, 16.173], [0.571, 7.324, 5.53], [4.574, 1.642, 6.347], [4.758, 7.742, 8.368], [3.427, 4.115, 13.774], [5.947, 0.195, 9.782], [1.388, 1.076, 10.434], [7.646, 1.29, 13.682], [0.358, 5.767, 5.968], [1.016, 3.376, 9.467], [0.772, 9.036, 10.305], [5.62, 6.753, 7.431], [9.351, 6.058, 8.494], [3.018, 5.706, 13.721], [9.374, 4.923, 9.652], [4.083, 9.208, 5.953], [4.188, 5.103, 10.121], [2.112, 6.549, 14.856], [9.804, 0.37, 7.187], [9.632, 7.414, 9.262], [4.896, 7.964, 5.229], [0.142, 5.61, 7.589], [4.504, 1.344, 7.952], [7.818, 9.094, 10.802], [2.193, 8.08, 14.267], [0.369, 1.413, 7.892], [4.37, 0.25, 5.53], [4.979, 3.928, 10.925], [9.456, 5.36, 5.233], [8.159, 8.623, 17.992], [3.315, 7.041, 8.535], [6.678, 6.919, 14.848], [6.265, 9.314, 10.602], [8.207, 6.273, 7.38], [3.06, 4.377, 6.288], [7.349, 2.369, 6.977], [3.139, 7.068, 18.227], [9.913, 4.893, 23.723], [6.417, 7.7, 23.778], [6.429, 7.288, 18.442], [1.167, 8.851, 23.348], [9.915, 10.143, 23.724], [8.164, 3.6, 23.352], [4.688, 8.406, 18.154], [1.165, 7.381, 21.957], [1.164, 4.857, 21.765], [2.914, 4.893, 23.719], [4.617, 4.001, 14.882], [9.94, 8.753, 19.829], [2.915, 1.017, 22.249], [2.969, 0.691, 19.904], [8.167, 8.85, 23.352], [6.412, 2.45, 23.779], [6.414, 1.014, 22.254], [1.165, 3.601, 23.347], [8.163, 2.129, 21.966], [7.953, 0.974, 18.142], [2.916, 6.267, 22.249], [8.033, 4.741, 19.663], [4.674, 10.106, 21.766], [6.477, 8.852, 19.882], [2.916, 7.703, 23.774], [4.67, 4.857, 21.767], [4.666, 3.601, 23.349], [2.644, 5.897, 19.797], [9.845, 6.051, 20.122], [1.29, 9.696, 19.674], [8.166, 7.38, 21.963], [1.502, 2.957, 18.719], [6.616, 6.119, 20.11], [8.164, 4.854, 21.769], [8.456, 1.576, 15.617], [9.974, 7.309, 18.375], [3.04, 1.655, 17.968], [4.668, 7.381, 21.961], [9.913, 1.015, 22.252], [3.004, 8.642, 19.925], [9.678, 3.528, 19.746], [5.102, 5.895, 17.757], [9.482, 2.849, 16.937], [8.164, 10.105, 21.769], [8.23, 9.932, 19.67], [6.414, 4.891, 23.726], [3.937, 3.301, 17.482], [5.114, 0.968, 18.28], [5.467, 7.15, 13.882], [1.164, 10.106, 21.765], [10.199, 2.018, 18.544], [9.918, 7.702, 23.775], [4.659, 9.805, 19.68], [4.669, 8.851, 23.35], [1.163, 2.13, 21.958], [0.998, 4.726, 19.604], [8.169, 10.014, 15.691], [6.691, 3.309, 18.762], [8.197, 5.934, 18.034], [6.416, 6.264, 22.253], [4.666, 2.131, 21.96], [9.914, 6.266, 22.251], [6.416, 10.141, 23.728], [2.916, 10.143, 23.718], [0.53, 5.618, 17.899], [2.913, 2.453, 23.773], [6.592, 0.923, 20.175], [5.457, 4.148, 16.719], [8.956, 3.355, 14.369], [9.916, 2.452, 23.776], [1.332, 8.24, 18.101], [0.198, 2.412, 13.098], [1.247, 9.829, 15.767], [8.248, 9.711, 12.947], [2.801, 6.594, 16.325], [8.06, 7.738, 14.447], [4.315, 3.815, 12.401], [2.951, 0.585, 16.383], [8.124, 3.374, 10.113], [6.552, 4.021, 11.151], [9.472, 5.052, 15.893], [0.959, 0.44, 18.079], [6.734, 3.437, 13.591], [10.338, 0.984, 15.083], [6.976, 5.363, 15.212], [1.586, 5.734, 10.012], [3.845, 7.999, 12.536], [3.338, 1.082, 11.061], [9.71, 7.795, 16.355]]}, "run_times": ["melt and quench of 2 cells with the learned potential PET-MAD, 64 runs (162 atoms): 2,010 to 5,324 s each on 4 vCPUs (AMD EPYC, Intel Xeon).", "r²SCAN relaxation, 127 runs (162 atoms): 122 to 1,111 s each on 16 vCPUs (AMD EPYC, Intel Xeon).", "HSE06 single point, 4 runs (162 atoms): 418 to 564 s each on 16 vCPUs (AMD EPYC)."]}